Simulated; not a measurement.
{"formula": "La5MgTe8", "space_group": "I-4", "property": "Bader charges", "method": {"name": "r²SCAN+rVV10, with Bader's analysis of the density", "program": "our DFT code", "known_error": "In our tests on over 100 crystals, our DFT code's and VASP's mean charges of an element differed by 0.01 e in the median, and by about 0.3 e at most, in perchlorates, where our DFT code's match a calculation with all the electrons."}, "notes": ["Sites are numbered by element in the order of the structure's list, and are given only where an element's atoms differ by 0.05 e or more.", "A Bader charge is not an oxidation state: in a salt it's usually smaller, and in an alloy it also counts how the atoms share the space.", "Our own script averages the atoms' charges, and gives any maximum of the density on a bond between two like atoms of a non-metal or metalloid to those atoms.", "Electrons between the atoms, as in an electride, count as an atom's unless the density has a maximum there.", "The values leave out spin–orbit coupling."], "values": {"mean_charges_e": {"La": 1.66, "Mg": 1.61, "Te": -1.24}, "charges_of_unlike_sites_e": {"Te1": -1.27, "Te2": -1.21}, "mean_basin_volumes_Å3": {"La": 23.2, "Mg": 8.3, "Te": 40.2}}, "structure": {"cell": {"a": 9.532, "c": 9.822}, "sites": [["La", "2a", 0, 0, 0], ["La", "8g", 0.1258, 0.2522, 0.6159], ["Mg", "2c", 0, 0.5, 0.25], ["Te", "8g", 0.0635, 0.1924, 0.2918], ["Te", "8g", 0.0803, 0.3212, 0.937]], "relaxed_in": "r²SCAN+rVV10", "starting_structure": "a calculated one from the Alexandria database"}, "ground_state": {"method": "r²SCAN+rVV10", "program": "our DFT code", "energy_above_hull_meV_per_atom": 47, "magnetic_order": "none"}, "notes_on_the_results": {"notes": ["The remaining notes are on the crystal's structure and ground state.", "The ground state's Fermi level lies about 0.4 eV above a gap of about 1.3 eV, with 1 electron between them for every 14 atoms."]}, "run_times": {"this_property": ["Our DFT code, r²SCAN+rVV10 single point with Bader charges (14 atoms, 192 k-points): 32 s on 16 vCPUs (Intel Xeon)."]}}